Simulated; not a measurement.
{"formula": "Ba2YVO6", "space_group": "Fm-3m", "property": "effective masses", "method": {"name": "r²SCAN without spin–orbit coupling or phonons, as the bare bands' conductivity masses, averaged over each edge's carriers at 300 K", "program": "The DFT code and BoltzTraP2 26.3.1", "known_error": "In our tests against HSE06 with spin–orbit coupling, r²SCAN's mean masses were 8% off for the electrons of 12 semiconductors and 13% off for the holes of nine, which were mostly too light."}, "notes": ["The distance to the next band is the least at one k-point, among the states within 0.1 eV of the edge.", "The remaining notes are on the crystal's structure and ground state.", "The gap in r²SCAN is typically 20 to 30% too narrow, by our tests."], "structure": {"cell": {"a": 8.254}, "sites": [["Ba", "8c", 0.25, 0.25, 0.25], ["Y", "4a", 0, 0, 0], ["V", "4b", 0.5, 0.5, 0.5], ["O", "24e", 0.2708, 0, 0]], "relaxed_in": "r²SCAN", "starting_structure": "a calculated one from the Alexandria database"}, "values": {"electron_mass_mₑ": 1.1, "electron_density_of_states_mass_mₑ": 2.9, "effective_density_of_conduction_states_at_300_K_per_cm3": 1.2e+20, "conduction_bottom_at": "X", "distance_to_the_next_conduction_band_eV": 0.54, "hole_mass_mₑ": 2.2, "hole_density_of_states_mass_mₑ": 7.3, "effective_density_of_valence_states_at_300_K_per_cm3": 4.9e+20, "valence_top_at": "Γ", "distance_to_the_next_valence_band_eV": 0.0}, "ground_state": {"method": "r²SCAN", "program": "dft", "energy_above_hull_meV_per_atom": 99, "magnetic_order": "none"}, "notes_on_the_results": {"notes": ["Three bands meet at the valence top, to within 5 meV."]}, "run_times": {"this_property": ["r²SCAN single point with band energies, 2 runs (10 atoms, 4×4×4 k-mesh): 8 s (bands at 20 k-points) and 32 s (bands at 111 k-points) on 4 vCPUs (Intel Xeon).", "r²SCAN single point with band energies, 3 runs (10 atoms, 4×4×4 k-mesh): from 6 s (bands at 180 k-points) to 14 s (bands at 320 k-points) on 16 vCPUs, summing to 28 s.", "BoltzTraP2, band interpolation and Boltzmann transport (10 atoms, 9 bands, 283 irreducible k-points): 8 s on 4 vCPUs (AMD EPYC).", "Together these used 11 vCPU-minutes."]}}